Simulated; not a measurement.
{"formula": "CeZrTaN3", "space_group": "P2_1/m", "property": "optical response and colour of a metal", "method": {"name": "r²SCAN", "program": "dft", "known_error": "In our tests on 21 metals, its reflectance near 633 nm missed the measured one by 4 percentage points in the median, but by 19 to 28 in copper, TiN and AuAl₂, and in an earlier test by 38 in VN."}, "notes": ["The spectrum is that of independent particles, without local fields or spin–orbit coupling. The free electrons' damping isn't calculated, but taken as 0.1 eV. The transitions between bands are smeared by 0.1 eV, and their lifetimes, which would smooth peaks and dips, are left out.", "A reflectance is a flat surface's at normal incidence, and the colour is that of its mirror reflection in daylight. They and ε are means over polarisations. The film is free-standing and has that mean ε, and the sunlight is AM1.5G. The sphere is far smaller than the wavelength, and a value for a range is a mean over photon energy.", "Correlation, which makes the electrons of a narrow f band heavier, is left out, so the real plasma energies are probably lower. r²SCAN misplaces the f levels of Ce, so the transitions from or to them are unreliable.", "The lowest plasmon is taken as the first energy at which ε₁ rises through zero with an ε₂ under 2, or under 5 if that zero is sharp. The strongest peak of energy loss can lie far higher. Over 8 eV ε₁ often grazes zero, so the plasmon can be many eV wide, and another zero could have counted. Its energy hasn't been tested against measurement.", "The remaining notes are on the crystal's structure and ground state.", "r²SCAN leaves the 4f electron of trivalent Ce at the Fermi level, which can make an insulator a metal. A partly filled 4f shell has several states in r²SCAN, and a calculation can end in one that is up to 0.1 eV per atom above the lowest."], "values": {"unscreened_plasma_energy_of_free_electrons_eV": 1.77, "least_unscreened_plasma_energy_over_polarisations_eV": 1.59, "polarisation_of_plasmon_and_onset": "in the direction in which the crystal conducts best", "lowest_plasmon_eV": 14.44, "interband_onset_eV": null, "reflectance_percent": {"450 nm": 35, "550 nm": 42, "633 nm": 45, "650 nm": 45}, "permittivity_at_633_nm": {"ε1": 2.0, "ε2": 14}, "interband_ε2": {"0.5 eV": 46, "0.75 eV": 40, "1 eV": 33, "1.25 eV": 23, "1.5 eV": 19, "2 eV": 13, "3 eV": 7.8, "5 eV": 7.7}, "colour_CIELAB": {"L*": 71, "a*": 1, "b*": 9, "C*": 9}, "sunlight_absorbed_by_an_opaque_piece_percent": 52, "daylight_through_a_10_nm_film_percent": 37, "width_of_hyperbolic_range_eV": 0.0, "absorption_of_a_small_sphere_in_water_um2_per_um3": {"400 to 700 nm": 19, "700 to 1350 nm": 6.5}, "mean_interband_ε2_from_800_to_2500_nm": 31}, "structure": {"cell": {"a": 5.666, "b": 3.272, "c": 8.487, "beta": 103.17}, "sites": [["Ce", "2e", 0.1439, 0.25, 0.1902], ["Zr", "2e", 0.7326, 0.25, 0.4506], ["Ta", "2e", 0.3776, 0.25, 0.8629], ["N", "2e", 0.0617, 0.25, 0.6614], ["N", "2e", 0.5411, 0.25, 0.6576], ["N", "2e", 0.7497, 0.25, 0.0108]], "relaxed_in": "r²SCAN", "starting_structure": "a calculated one from the Alexandria database"}, "ground_state": {"method": "r²SCAN", "program": "dft", "energy_above_hull_meV_per_atom": 2, "magnetic_order": "none"}, "notes_on_the_results": {"notes": ["The free electrons' plasma energy is 1.77 eV (1.9 nearly perpendicular to the bc plane, 1.8 along b and 1.6 at 9° from c). The plasmon is given for light polarised in the direction in which the crystal conducts best. That polarisation's ε₁ first rises through zero at 0.23 eV, but with an ε₂ of 75 that is too damped to count as a plasmon. The lowest zero that is sharp, or has little loss, is the plasmon at 14.44 eV.", "Up to 8 eV, the mean ε₂ of the transitions between bands has a local peak of 9.0 at 4.6 eV. For light polarised in the direction in which the crystal conducts best, the ε₂ of the transitions between bands is already over 1 at 0.3 eV, the lowest energy that is looked at, so no onset is given. A clear window, in which it stays under 1 just above the plasmon, is looked for only where the plasmon lies under 5 eV.", "At 633 nm, depending on the polarisation, the reflectance runs from 42 to 48%, a contrast of 6 points.", "The absorption of a small sphere of it in water has no strong, clear peak between 0.5 and 5 eV, but rises to 40 μm² per μm³ by 5 eV. The sphere's plasmon needs ε₁ near −3.5 and a small ε₂.", "From 0.97 eV to 1.91 eV, ε₁ is negative for one polarisation and positive for another, and that is the widest of several such stretches. But to count as hyperbolic it has to be larger in size than ε₂ in both, and no such range is 0.05 eV wide. Within that stretch it comes nearest at 1.16 eV, where ε is −4.6 + 29i perpendicular to the bc plane and 3.9 + 24i along c."]}, "run_times": {"this_property": ["r²SCAN single point with independent-particle optics (12 atoms, 396 k-points, 198-point k-mesh for the optics, 146 bands, k·p interpolation between the k-points): 36 s on 16 vCPUs (Intel Xeon)."]}}